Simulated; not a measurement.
{"formula": "K3Pd3As2", "space_group": "R-3m", "property": "Bader charges", "method": {"name": "r²SCAN+rVV10, with Bader's analysis of the density", "program": "our DFT code", "known_error": "In our tests on over 100 crystals, our DFT code's and VASP's mean charges of an element differed by 0.01 e in the median, and by about 0.3 e at most, in perchlorates, where our DFT code's match a calculation with all the electrons."}, "notes": ["A Bader charge is not an oxidation state: in a salt it's usually smaller, and in an alloy it also counts how the atoms share the space.", "Our own script averages the atoms' charges, and gives any maximum of the density on a bond between two like atoms of a non-metal or metalloid to those atoms.", "Electrons between the atoms, as in an electride, count as an atom's unless the density has a maximum there."], "structure": {"cell": {"a": 5.702, "c": 20.55}, "sites": [["K", "3a", 0, 0, 0], ["K", "6c", 0, 0, 0.4153], ["Pd", "9d", 0.5, 0, 0.5], ["As", "6c", 0, 0, 0.2546]], "relaxed_in": "r²SCAN+rVV10", "starting_structure": "a calculated one from the Alexandria database"}, "values": {"mean_charges_e": {"K": 0.75, "Pd": -0.31, "As": -0.66}, "mean_basin_volumes_Å3": {"K": 20.4, "Pd": 22.9, "As": 31.5}}, "ground_state": {"method": "r²SCAN+rVV10", "program": "our DFT code", "energy_above_hull_meV_per_atom": 0, "magnetic_order": "none"}, "run_times": {"this_property": ["Our DFT code, r²SCAN+rVV10 single point with Bader charges (8 atoms, 675 k-points): 6 s on 16 vCPUs (AMD EPYC)."]}}